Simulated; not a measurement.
{"formula": "BaB2Se4", "space_group": "Cccm", "property": "point defect", "of": {"defect": "interstitial H"}, "method": {"name": "DD-RSH-CAM supercell at one k-point, with the atoms held where r²SCAN+rVV10 left them after a search in PBEsol, and corrected for its size", "program": "VASP 6.6.1, with our DFT code for the band gap and the permittivities, and pydefect 0.10.1 for the correction", "known_error": "Hydrogen's levels were 0.13 eV from measured ones on average in eight semiconductors."}, "notes": ["Charges from +1 to −1 were calculated, in a supercell of 56 atoms whose images lie 11.1 Å apart. There, at one mean-value k-point, away from Γ, VASP relaxed twelve defect structures with PBEsol, and then, with r²SCAN+rVV10, the best at each charge that the defect held. A relaxation stops, often at its first step in the second functional, once it is predicted to gain under 4 meV more in the first or 8 meV in the second, and that gain is counted. One that runs out of steps may have up to 50 meV left. The size correction (after Kumagai and Oba) uses a static permittivity of 7.5 to 9.9 by axis.", "Only its likeliest places were calculated, so a lower one may have been missed. Only the nearest neighbours are listed, so longer bonds may be left out.", "The remaining notes are on the crystal's structure and ground state.", "The crystal lies 16 meV per atom above another structure of this formula, one built by analogy with a form of BaB₂S₄, in space group Cc.", "The gap in r²SCAN+rVV10 is typically 20 to 30% too narrow, by our tests."], "structure": {"cell": {"a": 5.542, "b": 11.079, "c": 11.089}, "sites": [["Ba", "4a", 0, 0, 0.25], ["B", "8l", 0.0002, 0.2517, 0], ["Se", "8k", 0.25, 0.25, 0.1393], ["Se", "8l", 0.2495, 0.8894, 0]], "relaxed_in": "r²SCAN+rVV10", "starting_structure": "a calculated one, made by putting other elements into a structure from the Materials Project or the Crystallography Open Database and relaxing it with the learned potential PET-OMat"}, "values": {"host_band_gap_eV": 3.03, "stable_charges": [1, -1], "further_charges_may_be_stable": true, "transition_levels": [{"charges": "+1/-1", "above_valence_band_eV": 1.61, "below_conduction_band_eV": 1.42}]}, "ground_state": {"method": "r²SCAN+rVV10", "program": "our DFT code", "energy_above_hull_meV_per_atom": 16, "magnetic_order": "none"}, "notes_on_the_results": {"notes": ["VASP then ran DD-RSH-CAM on three of the defect's structures and on the perfect cell, with the atoms held. Those are the states that were stable in r²SCAN or might become so, and the hybrid hasn't tested any other charge. The valence-band top is the perfect cell's highest level, moved by r²SCAN's step from its k-point to the true top, and the gap of 3.0 eV is DD-RSH-CAM's by our DFT code. DD-RSH-CAM's share of exact exchange falls from 100% at short range to 19% at long range, which is the inverse of the crystal's electronic permittivity, and is half way between at 0.4 Å.", "As the Fermi level rises through the gap, the defect's charge goes from +1 to −1. (+1/−1) lies 1.61 eV above the valence-band top and 1.42 eV below the conduction-band bottom. It takes more than one electron at once, but there the charge 0 lies 0.02 eV higher, so near that a negative U isn't shown.", "Counting from the valence-band top, the study from r²SCAN+rVV10's energies, in HSE06's gap of 2.5 eV, has (+1/0) at 1.08 eV; (0/−1) at 1.17 eV. That puts (+1/0) 1.46 eV and (0/−1) 1.37 eV below HSE06's conduction-band bottom.", "At a charge of +1, it has 1 Se at 1.49 Å. At a charge of −1, it has 1 B at 1.19 Å, and one B atom has moved 1.0 Å towards it."]}, "run_times": {"this_property": ["Our DFT code, r²SCAN DFPT permittivity and Born charges with their ground state (14 atoms, 48 k-points, further k-points of its own for the field's response): 38 s on 16 vCPUs (Intel Xeon).", "Our DFT code, RPA@r²SCAN dielectric matrix at one q-point with its ground state (14 atoms, 3 k-points, 1,420 empty bands, 150 eV screening cutoff): 59 s on 16 vCPUs (Intel Xeon).", "Our DFT code, DD-RSH-CAM single point (14 atoms, 24 k-points): 98 s on 16 vCPUs (Intel Xeon).", "Our DFT code, DD-RSH-CAM's screened stand-in single point with band energies (14 atoms, 24 k-points, bands at 1 k-point): 76 s on 16 vCPUs (Intel Xeon).", "Our DFT code, r²SCAN single point, 2 runs (14 atoms): 9 s (24 k-points) and 20 s (144 k-points) on 4 vCPUs (AMD EPYC).", "Our DFT code, r²SCAN single point with band energies (14 atoms, 24 k-points, bands at 56 k-points): 12 s on 16 vCPUs (AMD EPYC).", "Our DFT code, r²SCAN single point with band energies, 2 runs (14 atoms): 12 s (81 k-points, bands at 4 k-points) and 13 s (24 k-points, bands at 8 k-points) on 4 vCPUs.", "Our DFT code, HSE06 single point with band energies (14 atoms, 24 k-points, bands at 1 k-point): 96 s on 16 vCPUs (Intel Xeon).", "Our DFT code, r²SCAN DFPT Γ-point phonons, permittivity and Born charges with their ground state (14 atoms, 48 k-points, further k-points of its own for the field's response): 2.6 min on 16 vCPUs (Intel Xeon).", "pydefect, finite-size charge corrections, 14 runs: 2 to 3 s each on 4 vCPUs (AMD EPYC), summing to 29 s.", "Its runs, timed or not, include those on the perfect crystal, and the semilocal search for the defect's structures."]}}